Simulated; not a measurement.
{"formula": "SrMg", "space_group": "Pm-3m", "property": "Bader charges", "method": {"name": "r²SCAN, with Bader's analysis of the density", "program": "our DFT code", "known_error": "In our tests on over 100 crystals, our DFT code's and VASP's mean charges of an element differed by 0.01 e in the median, and by about 0.3 e at most, in perchlorates, where our DFT code's match a calculation with all the electrons."}, "notes": ["A Bader charge is not an oxidation state: in a salt it's usually smaller, and in an alloy it also counts how the atoms share the space.", "Our own script averages the atoms' charges, and gives any maximum of the density on a bond between two like atoms of a non-metal or metalloid to those atoms.", "Electrons between the atoms, as in an electride, count as an atom's unless the density has a maximum there."], "structure": {"cell": {"a": 4.197}, "sites": [["Sr", "1a", 0, 0, 0], ["Mg", "1b", 0.5, 0.5, 0.5]], "relaxed_in": "r²SCAN", "starting_structure": "a calculated one from the Materials Project"}, "values": {"mean_charges_e": {"Sr": 1.14, "Mg": -1.14}, "mean_basin_volumes_Å3": {"Sr": 25.7, "Mg": 48.2}}, "ground_state": {"method": "r²SCAN", "program": "our DFT code", "energy_above_hull_meV_per_atom": 37, "magnetic_order": "none"}, "notes_on_the_results": {"notes": ["The remaining notes are on the crystal's structure and ground state.", "The crystal's relaxation began in space group Pmma with 4 atoms in the primitive cell, and ended within 0.03 Å of the higher symmetry of space group Pm-3m."]}, "run_times": {"this_property": ["Our DFT code, r²SCAN single point with Bader charges (2 atoms, 2,916 k-points): 5 s on 4 vCPUs (Intel Xeon)."]}}